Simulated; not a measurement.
{"formula": "Sc12Co6Ge", "space_group": "Im-3", "property": "orbital make-up of the electronic states", "method": {"name": "r²SCAN, with Löwdin's projections of the states", "program": "our DFT code", "known_error": "In our tests on 61 crystals, our DFT code and VASP agreed within 0.05 eV on a centre and 1 point on a share nine times in ten, but another choice of orbitals often changes a share by 10 to 60% of itself, and typically moves a centre by 0.1 eV, or by 0.3 for an early metal's d and 0.7 for a metal's p."}, "notes": ["Our DFT code projects the states on free atoms' orbitals, made orthogonal by Löwdin's method, and our own script averages over energy, so counts and shares are approximate.", "A shell's centre is the mean energy of the middle 80% of its filled states, over all its element's atoms, and its marks are the means around their 10% and 90% points. Its count includes its share of the bonds, so a formally empty shell has one too.", "Energies are from the Fermi level, and states are counted down to −12 eV, or −17 for Sc 3d, Ge 4s and Ge 4p. A shell may have gaps between its marks, so its centre is a mean and needn't be a level. Weight in a distant band can pull a mark far out, and the centre too.", "Densities of states are of both spins, and are converged to about 5%, except beside narrow peaks and in dips. Those at the Fermi level are averaged over about 0.1 eV, so beside a steep edge they take in its tail.", "The rest of the states lies in shells that aren't named, such as most elements' outer s, or in no orbital, as between the atoms. Most metals' empty p shells aren't projected on, so their neighbours' counts and shares take in part of that weight.", "The d shell of Sc is wide enough to take in part of the neighbours' states, so its weight in the filled states and at the Fermi level can be too high.", "The remaining notes are on the crystal's structure and ground state.", "r²SCAN puts the magnetic metals Cr, Fe and Co too low in energy beside many of their compounds, so one that has been made can seem unstable, most of all where that element is among its competing phases.", "r²SCAN can give a metal moments that are too large, or that the real one lacks, and can choose the wrong order."], "values": {"filled_shells": {"Sc 3d": {"electrons_per_atom": 1.9, "centre_eV": -1.53, "lower_mark_eV": -3.2, "upper_mark_eV": -0.3}, "Co 3d": {"electrons_per_atom": 8.0, "centre_eV": -1.93, "lower_mark_eV": -3.1, "upper_mark_eV": -0.8}, "Ge 4s": {"electrons_per_atom": 1.5, "centre_eV": -8.57, "lower_mark_eV": -8.7, "upper_mark_eV": -6.1}, "Ge 4p": {"electrons_per_atom": 3.6, "centre_eV": -2.37, "lower_mark_eV": -3.7, "upper_mark_eV": -1.0}}, "states_at_the_fermi_level_per_eV_per_atom": 0.41, "mean_states_per_eV_per_atom_in_ranges_from_the_fermi_level": {"−1.5 to 0 eV": 1.14, "−0.3 to 0 eV": 0.62, "0 to 0.3 eV": 0.5, "0 to 1.5 eV": 1.08}, "shares_at_the_fermi_level_percent": {"Sc 3d": 58, "Co 3d": 21, "Ge 4p": 1, "the rest": 20}, "states_at_the_fermi_level_per_eV_per_atom_of_its_element": {"Sc 3d": 0.38, "Co 3d": 0.27, "Ge 4s": 0.004, "Ge 4p": 0.087}}, "structure": {"cell": {"a": 8.91}, "sites": [["Sc", "24g", 0, 0.197, 0.2939], ["Co", "12e", 0.1196, 0, 0.5], ["Ge", "2a", 0, 0, 0]], "relaxed_in": "r²SCAN", "starting_structure": "a calculated one from the Alexandria database"}, "ground_state": {"method": "r²SCAN", "program": "our DFT code", "energy_above_hull_meV_per_atom": 63, "magnetic_order": "ferrimagnetic"}, "notes_on_the_results": {"notes": ["Within 1.5 eV of the Fermi level the density of states, per eV and atom and averaged over about 0.1 eV, is highest (1.99) at −1.35 eV. It stays above half of that from −2.63 to −1.07 eV, which reaches beyond those 1.5 eV. Within 1.5 eV of the Fermi level it is lowest (0.41) at the Fermi level."]}, "run_times": {"this_property": ["Our DFT code, r²SCAN single point with density of states (19 atoms, 6×6×6 k-mesh, 11×11×11 k-mesh for the density of states, spin-polarised): 80 s on 16 vCPUs (AMD EPYC)."]}}